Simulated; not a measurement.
{"formula": "Ba3LaSe4", "space_group": "Cmmm", "property": "Bader charges", "method": {"name": "r²SCAN+rVV10, with Bader's analysis of the density", "program": "our DFT code", "known_error": "In our tests on over 100 crystals, our DFT code's and VASP's mean charges of an element differed by 0.01 e in the median, and by about 0.3 e at most, in perchlorates, where our DFT code's match a calculation with all the electrons."}, "notes": ["A Bader charge is not an oxidation state: in a salt it's usually smaller, and in an alloy it also counts how the atoms share the space.", "Our own script averages the atoms' charges, and gives any maximum of the density on a bond between two like atoms of a non-metal or metalloid to those atoms.", "Electrons between the atoms, as in an electride, count as an atom's unless the density has a maximum there."], "structure": {"cell": {"a": 9.162, "b": 12.898, "c": 4.54}, "sites": [["Ba", "2a", 0, 0, 0], ["Ba", "4f", 0.25, 0.25, 0.5], ["La", "2b", 0.5, 0, 0], ["Se", "4h", 0.2671, 0, 0.5], ["Se", "4i", 0, 0.2605, 0]], "relaxed_in": "r²SCAN+rVV10", "starting_structure": "a calculated one from the Alexandria database"}, "values": {"mean_charges_e": {"Ba": 1.36, "La": 1.75, "Se": -1.45}, "mean_basin_volumes_Å3": {"Ba": 28.2, "La": 24.3, "Se": 39.8}}, "ground_state": {"method": "r²SCAN+rVV10", "program": "our DFT code", "energy_above_hull_meV_per_atom": 32, "magnetic_order": "none"}, "run_times": {"this_property": ["Our DFT code, r²SCAN+rVV10 single point with Bader charges (8 atoms, 336 k-points): 12 s on 16 vCPUs (AMD EPYC)."]}}